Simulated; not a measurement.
{"formula": "Y5MgPd6", "space_group": "Immm", "property": "relaxed structure and formation energy", "method": {"name": "r²SCAN", "program": "dft", "known_error": "On alloys and other crystals with few anions or none in our tests, it missed measured formation enthalpies by 0.05 eV per atom and volumes by 1.5% on average. Its competing phases and elements may have used any of our builds. Put on one zero, their energies agreed within 0.13 meV per atom in nine of ten, but about one magnetic run in fifty ended in another state."}, "notes": ["A learned potential took the relaxation's first steps, and DFT finished it. No distortion of lower symmetry was looked for, except any that an order of spins or orbitals brings, so the crystal may be unstable against one.", "The hull is built from a list of measured and predicted phases of these elements, in the same method. Most of those were relaxed by a learned potential and then loosely by DFT, which in a few left the potential's cell as it was.", "In our tests the cohesive energies of 22 transition metals missed by 0.4 eV per atom on average, and a compound carries its elements' errors in proportion.", "The states at the Fermi level are averaged over about 0.1 eV.", "A label such as Y1 counts that element's sites, in the structure's order.", "The formation energy is relative to hcp Y (ferromagnetic in r²SCAN, unlike the real metal; the moments lower that metal by about 40 meV per Y atom), hcp Mg and fcc Pd (ferromagnetic in r²SCAN, unlike the real metal; the moments lower that metal by about 10 meV per Pd atom).", "Our list of phases has no other structure of this formula, so none was compared."], "values": {"formation_energy_eV_per_atom": -0.848, "energy_above_hull_meV_per_atom": 39, "cohesive_energy_eV_per_atom": 4.76, "band_gap_eV": 0.0, "states_at_fermi_level_per_eV_per_atom": 0.53, "unenhanced_sommerfeld_coefficient_mJ_per_K2_per_mol_of_atoms": 1.26, "density_g_per_cm3": 7.42, "volume_Å3_per_atom": 20.65, "magnetic_order": "none", "dimensions_of_bonding": 3, "is_polar": false, "nearest_neighbours_Å": {"Y–Pd": 2.93, "Mg–Pd": 2.99}, "neighbours": {"Y1": "8 Pd (4 at 2.95 and 4 at 2.98 Å), 2 Mg at 3.45 Å and 4 Y at 3.50 Å", "Y2": "8 Pd (2 at 2.93, 4 at 3.01 and 2 at 3.10 Å), 2 Mg at 3.36 Å and 4 Y (2 at 3.46 and 2 at 3.52 Å)", "Y3": "8 Pd (2 at 2.95, 2 at 2.98 and 4 at 2.99 Å) and 6 Y (2 at 3.46, 2 at 3.50 and 2 at 3.52 Å)", "Mg": "8 Pd (4 at 2.99 and 4 at 3.05 Å) and 6 Y (4 at 3.36 and 2 at 3.45 Å)", "Pd1": "6 Y (2 at 2.93, 2 at 2.95 and 2 at 2.98 Å), 2 Mg at 3.05 Å and 5 Pd (1 at 3.27 and 4 at 3.46 Å)", "Pd2": "7 Y at 2.95 to 3.10 Å, 1 Mg at 2.99 Å and 6 Pd (1 at 3.43, 4 at 3.46 and 1 at 3.47 Å)"}, "lowest_mixture_of_other_formulas": [{"formula": "YPd", "space_group": "Cmcm", "share_of_atoms": 0.833, "formation_energy_eV_per_atom": -0.921, "structure_is_from": "the Materials Project"}, {"formula": "MgPd", "space_group": "Pm-3m", "share_of_atoms": 0.167, "formation_energy_eV_per_atom": -0.717, "structure_is_from": "the Materials Project"}], "energy_above_that_mixture_meV_per_atom": 39}, "structure": {"cell": {"a": 4.906, "b": 6.904, "c": 14.635}, "sites": [["Y", "2a", 0, 0, 0], ["Y", "4i", 0, 0, 0.3431], ["Y", "4j", 0.5, 0, 0.1702], ["Mg", "2d", 0.5, 0, 0.5], ["Pd", "4h", 0, 0.2629, 0.5], ["Pd", "8l", 0, 0.2486, 0.1667]], "relaxed_in": "r²SCAN", "before_relaxation": {"source": "a calculated one from the Alexandria database", "space_group": "Immm", "cell": {"a": 4.932, "b": 6.95, "c": 14.717}, "sites": [["Y", "2a", 0, 0, 0], ["Y", "4i", 0, 0, 0.342], ["Y", "4j", 0.5, 0, 0.1697], ["Mg", "2d", 0.5, 0, 0.5], ["Pd", "4h", 0, 0.2608, 0.5], ["Pd", "8l", 0, 0.2491, 0.1665]]}}, "notes_on_the_results": {"notes": ["No lower state came from starting with parallel or opposed spins."]}, "run_times": {"relaxation_and_ground_state": ["The learned potential PET-MAD, first guess at the structure, which DFT may not use (12 atoms): 12 s on 4 vCPUs (Intel Xeon).", "r²SCAN single point, 10 runs (12 atoms): from 12 s (48 k-points, spin-polarised) to 38 s (135 k-points, spin-polarised, light settings) on 4 vCPUs, summing to 4.2 min.", "r²SCAN single point (12 atoms, 360 k-points): 8 s on 16 vCPUs (AMD EPYC).", "r²SCAN relaxation, 2 runs (12 atoms): 15 s (360 k-points, 4 steps) and 17 s (160 k-points, 5 steps) on 16 vCPUs (AMD EPYC).", "r²SCAN single point with band energies (12 atoms, 200 k-points, bands at 162 k-points): 13 s on 16 vCPUs (AMD EPYC).", "Together these used 32 vCPU-minutes."]}}